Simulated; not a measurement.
{"formula": "K2MgNp2S6", "space_group": "C2/m", "property": "a calculation that gave no result", "of": {"calculation": "an absorption spectrum", "settings": {"gap": "HSE06", "wavelength": 589, "thickness": 500}}, "method": {"name": "an absorption spectrum, for the crystal as relaxed in r²SCAN+rVV10", "program": "dft"}, "notes": ["The remaining notes are on the crystal's structure and ground state.", "A partly filled 5f shell has several states in r²SCAN, and a calculation can end in one that is up to 0.1 eV per atom above the lowest, with another gap and another ranking of the magnetic orders.", "The ground state's moments on neptunium are the spins alone, without the orbital moments that spin–orbit coupling brings. The real moments on neptunium, and their order, may be quite different, or they may vanish.", "With moments on an open 5f shell, the gap in r²SCAN+rVV10 was typically one to two thirds of HSE06's in our tests, both without spin–orbit coupling, which may narrow them.", "With spin–orbit coupling a gap in r²SCAN+rVV10 is usually too narrow, so it needn't be nearer the real one than the gap without.", "r²SCAN+rVV10 can choose the wrong magnetic order, or give one to a crystal that really has none."], "structure": {"cell": {"a": 6.825, "b": 11.831, "c": 7.709, "beta": 106.79}, "sites": [["K", "4g", 0, 0.1643, 0], ["Mg", "2c", 0, 0, 0.5], ["Np", "4h", 0, 0.334, 0.5], ["S", "4i", 0.2623, 0, 0.3065], ["S", "8j", 0.23, 0.1673, 0.6963]], "relaxed_in": "r²SCAN+rVV10", "starting_structure": "a calculated one from the Alexandria database"}, "ground_state": {"method": "r²SCAN+rVV10", "program": "dft", "energy_above_hull_meV_per_atom": 30, "magnetic_order": "antiferromagnetic"}, "notes_on_the_results": {"notes": ["The electrons settled in another state when the spectrum was calculated."]}, "run_times": {"this_calculation": ["r²SCAN+rVV10 single point with independent-particle optics (22 atoms, 90 k-points, 1 k-point for the optics, 82 empty bands, spin-polarised): 2.9 min on 16 vCPUs (Intel Xeon)."]}}